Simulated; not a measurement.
{"formula": "CaIrF5", "space_group": "C2/c", "property": "Bader charges", "method": {"name": "r²SCAN, with Bader's analysis of the density", "program": "our DFT code", "known_error": "In our tests on over 100 crystals, our DFT code's and VASP's mean charges of an element differed by 0.01 e in the median, and by about 0.3 e at most, in perchlorates, where our DFT code's match a calculation with all the electrons."}, "notes": ["Sites are numbered by element in the order of the structure's list, and are given only where an element's atoms differ by 0.05 e or more.", "A Bader charge is not an oxidation state: in a salt it's usually smaller, and in an alloy it also counts how the atoms share the space.", "Our own script averages the atoms' charges, and gives any maximum of the density on a bond between two like atoms of a non-metal or metalloid to those atoms.", "The values leave out spin–orbit coupling.", "The remaining notes are on the crystal's structure and ground state.", "In our tests on compounds of Rh, Ir, Pd, Pt or Au with oxygen or a halogen, the gap in r²SCAN was typically 30 to 50% narrower than HSE06's, which may itself be too wide.", "With spin–orbit coupling a gap in r²SCAN is usually too narrow, so it needn't be nearer the real one than the gap without."], "structure": {"cell": {"a": 9.143, "b": 6.671, "c": 7.604, "beta": 114.36}, "sites": [["Ca", "4e", 0, 0.4636, 0.25], ["Ir", "4a", 0, 0, 0], ["F", "4e", 0, 0.1018, 0.25], ["F", "8f", 0.01, 0.2995, 0.9721], ["F", "8f", 0.2378, 0.0259, 0.6238]], "relaxed_in": "r²SCAN", "starting_structure": "a calculated one from the Alexandria database"}, "values": {"mean_charges_e": {"Ca": 1.71, "Ir": 1.78, "F": -0.7}, "charges_of_unlike_sites_e": {"F1": -0.64, "F2": -0.72, "F3": -0.71}, "mean_basin_volumes_Å3": {"Ca": 11.6, "Ir": 14.8, "F": 15.5}}, "ground_state": {"method": "r²SCAN", "program": "our DFT code", "energy_above_hull_meV_per_atom": 57, "magnetic_order": "none"}, "run_times": {"this_property": ["Our DFT code, r²SCAN single point with Bader charges (14 atoms, 192 k-points): 14 s on 4 vCPUs (AMD EPYC)."]}}